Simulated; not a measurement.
{"formula": "CaAs2S4", "space_group": "P1", "property": "electronic permittivity and Born charges", "method": {"name": "HSE06 perturbation theory, with the ions held, on the structure from r²SCAN+rVV10", "program": "dft", "known_error": "In our tests of HSE06 on 19 crystals without moments, the electronic permittivity was typically 2% from the measured one, and at worst 35% too low."}, "notes": ["The indices and the reflectance, at normal incidence, hold well below the gap and above the vibrations, and the polarisability is by Clausius and Mossotti's relation. A single permittivity is a mean over directions, and the single index and the reflectance follow from the mean electronic permittivity. The principal indices are listed lowest first, and the birefringence is their spread.", "Tensors have x along a and y in the plane of a and b, and a Born tensor is that of the atom at its site's listed position, with a row for each direction of the field. An element's sites are numbered in the structure's order.", "The structure's stability wasn't tested in HSE06.", "The remaining notes are on the crystal's structure and ground state.", "The gap in r²SCAN+rVV10 is typically 20 to 30% too narrow, by our tests."], "caution": "Some of these results are doubtful; see the notes after them.", "structure": {"cell": {"a": 5.497, "b": 5.642, "c": 5.742, "alpha": 103.72, "beta": 107.04, "gamma": 91.25}, "sites": [["Ca", "1a", 0, 0, 0], ["As", "1a", 0.2275, 0.7159, 0.5678], ["As", "1a", 0.5769, 0.5596, 0.1315], ["S", "1a", 0.1615, 0.0894, 0.5517], ["S", "1a", 0.5259, 0.9359, 0.0791], ["S", "1a", 0.638, 0.6235, 0.5507], ["S", "1a", 0.9973, 0.5243, 0.1238]], "relaxed_in": "r²SCAN+rVV10", "starting_structure": "a calculated one from the Alexandria database"}, "values": {"electronic_permittivity": 6.76, "refractive_index": 2.6, "principal_refractive_indices": [2.269, 2.631, 2.862], "birefringence": 0.593, "reflectance_below_the_gap": 0.197, "electronic_polarisability_Å3_per_formula_unit": 25.8, "electronic_permittivity_tensor": [[8.01, -0.49, 0.29], [-0.49, 5.28, -0.35], [0.29, -0.35, 6.97]], "born_charges_e": [{"site": "Ca", "mean": 2.6, "tensor": [[2.75, 0.16, -0.28], [0.01, 2.25, -0.26], [-0.21, 0.27, 2.8]]}, {"site": "As1", "mean": 2.8, "tensor": [[2.72, -0.81, 1.8], [-0.69, 1.92, -0.07], [0.63, 0.81, 3.76]]}, {"site": "As2", "mean": 2.36, "tensor": [[2.99, -0.35, -0.91], [-0.28, 1.94, -0.36], [0.26, -1.58, 2.14]]}, {"site": "S1", "mean": -1.66, "tensor": [[-0.97, 0.68, -0.07], [0.21, -2.22, 0.27], [0.08, 0.04, -1.78]]}, {"site": "S2", "mean": -2.02, "tensor": [[-1.79, 0.13, -0.38], [0.17, -2.0, 0.46], [-0.46, 0.7, -2.26]]}, {"site": "S3", "mean": -1.74, "tensor": [[-2.55, 0.28, 0.77], [0.35, -0.5, 0.16], [0.35, -0.01, -2.17]]}, {"site": "S4", "mean": -2.35, "tensor": [[-3.15, -0.1, -0.94], [0.24, -1.4, -0.2], [-0.65, -0.22, -2.49]]}]}, "ground_state": {"method": "r²SCAN+rVV10", "program": "dft", "energy_above_hull_meV_per_atom": 77, "magnetic_order": "none"}, "notes_on_the_results": {"notes": ["Where the gap without exact exchange is narrow or closed, as it is here, HSE06's electronic permittivity can be far off."]}, "run_times": {"this_property": ["HSE06 single point (7 atoms, 48 k-points): 25 s on 16 vCPUs (Intel Xeon).", "HSE06 DFPT permittivity and Born charges with their ground state (7 atoms, 48 k-points, further k-points of its own for the field's response): 14 min on 16 vCPUs (Intel Xeon).", "Together these used 3.9 vCPU-hours."]}}